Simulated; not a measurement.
{"formula": "Sr2CaSbN", "space_group": "P4/mmm", "property": "surface energy and band edges", "of": {"face": "(0 0 1)", "termination": "half a plane of Sr2N, with CaSb at 2.43 Å beneath it as cut"}, "method": {"name": "r²SCAN+rVV10 on a slab, with HSE06 for the band edges that are marked so", "program": "dft", "known_error": "In our tests on ten faces, ionisation energies were on average 0.4 eV off in HSE06 and 0.8 in r²SCAN, and up to 1.1 and 1.7 too low (MgO), and seven faces' affinities 0.3 and 0.4 eV off on average, and up to 0.9 and 1.2; the surface energy is untested."}, "notes": ["The cut leaves half of one plane on each side, and a face that ends in a whole plane can have very different values.", "The cut breaks 15.0 Sr–Sb (3.55 Å), 3.8 Ca–N (2.43 Å) and 3.8 Sr–N (2.58 Å) bonds per nm², for the two new faces together.", "The slab is bare and stoichiometric. A learned potential (PET-OMat) chose its cut and starting positions, from which r²SCAN+rVV10 relaxed it, with its middle held. A reconstruction may have been missed.", "The values leave out spin–orbit coupling."], "caution": "Some of these results are doubtful; see the notes after them.", "values": {"surface_energy_J_per_m2": 1.06, "ionisation_energy_eV": 1.95, "electron_affinity_eV": 1.53, "ionisation_energy_hse06_eV": 2.12, "electron_affinity_hse06_eV": 1.31, "gap_at_face_eV": 0.42, "tensile_surface_stress_averaged_over_directions_N_per_m": 0.9, "outer_atoms_move_out_from_slab_middle_A": {"Sr": {"least": -0.25, "greatest": -0.03}, "N": -0.21}}, "structure": {"cell": {"a": 5.16, "c": 4.865}, "sites": [["Sr", "2e", 0, 0.5, 0.5], ["Ca", "1a", 0, 0, 0], ["Sb", "1c", 0.5, 0.5, 0], ["N", "1b", 0, 0, 0.5]], "relaxed_in": "r²SCAN+rVV10", "starting_structure": "a calculated one from the Alexandria database", "slab": {"atoms": 50, "thickness_A": 24.3, "surface_cell": {"a": 5.16, "b": 10.32, "gamma": 90.0}}}, "ground_state": {"method": "r²SCAN+rVV10", "program": "dft", "energy_above_hull_meV_per_atom": 16, "magnetic_order": "none"}, "notes_on_the_results": {"notes": ["Another cut of this face, which the learned potential puts about as low or lower, wasn't calculated to the end or failed a check.", "The remaining notes are on the crystal's structure and ground state.", "In r²SCAN+rVV10, a gap as narrow as this crystal's is often half the real one, or less."]}, "run_times": {"this_property": ["The learned potential PET-OMat, first guess at the structure, which DFT may not use (5 atoms): 11 s on 4 vCPUs (AMD EPYC).", "The learned potential PET-OMat, screening and relaxations of candidate slabs, 3 runs (at most 128 atoms): from 29 s (1 face) to 3.5 min (12 faces) on 16 vCPUs (AMD EPYC), summing to 4.7 min.", "r²SCAN+rVV10 single point, 9 runs (cell with vacuum): from 20 s (20 atoms, 36 k-points) to 49 s (50 atoms, 18 k-points) on 16 vCPUs (AMD EPYC), summing to 4.7 min.", "r²SCAN+rVV10 single point, 11 runs: from 8 s (5 atoms, 252 k-points) to 47 s (30 atoms, 8 k-points, cell with vacuum) on 4 vCPUs (AMD EPYC), summing to 4.2 min.", "r²SCAN+rVV10 relaxation in a fixed cell, 6 runs (cell with vacuum): from 24 s (20 atoms, 20 k-points, 5 steps) to 79 s (50 atoms, 15 k-points, 6 steps) on 16 vCPUs (AMD EPYC), summing to 4.6 min.", "r²SCAN+rVV10 single point with band energies, 3 runs (cell with vacuum): from 55 s (30 atoms, 24 k-points, bands at 22 k-points) to 1.7 min (50 atoms, 18 k-points, bands at 18 k-points) on 16 vCPUs (AMD EPYC), summing to 3.8 min.", "r²SCAN+rVV10 single point with band energies, 2 runs (5 atoms, bands at 1 k-point): 6 s (128 k-points) and 7 s (108 k-points) on 4 vCPUs (AMD EPYC).", "HSE06 single point (5 atoms, 108 k-points): 10 s on 16 vCPUs (AMD EPYC).", "HSE06 single point, 3 runs (cell with vacuum): from 62 s (20 atoms, 12 k-points) to 2.0 min (30 atoms, 8 k-points) on 16 vCPUs (AMD EPYC), summing to 4.8 min.", "Together these used 6.4 vCPU-hours.", "These runs were for 5 cuts of its faces together."]}}